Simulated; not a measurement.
{"material": "amorphous SiO₂/largely crystalline HfO₂ with an oxide layer of Ce, at 10.9×10¹⁴ cations/cm²", "family": "thinner and thicker dipole layers between amorphous silica and largely crystalline hafnia", "design": {"dopant": "Ce", "codopant": null, "share": 50, "cations": 12}, "added_cations_1e14_per_cm2": {"Ce": 10.88}, "method": "Learned potentials made this structure. NEP89 quenched the two films, and PET-MAD relaxed them, and then, with every mass set to 25 u, melted the middle of the stack at 5000 K, held it at 3200 K for 4.5 ps, cooled it to 1400 K in 9 ps and then to 100 K, and relaxed it. r²SCAN at 500 eV (PAW, Γ point, dipole correction) then relaxed it for up to 12 steps, towards 0.12 eV/Å. Atoms tagged 0 stayed where the potentials put them, and those tagged 2 moved as one body. The undoped stacks' and crystalline oxides' values were calculated beforehand in the DFT code, with the same PAW files. A threshold shift is the vacuum step of a blank, which is the same stack with a layer of HfO₂, less this stack's. The blank's layer has as many cations as this one. What HSE06 adds to the blank is taken from a blank with eight. No cell was tested for whether bonds still join the silica to the hafnia.", "check_against_measurements": "At this dose the method failed its check. With La, Al and Y, mean shifts from the blank were 0.37 V off, where predicting no shift gives 0.29, though the three came out in the measured order. From the stack with no layer, which wasn't the check's zero, they were 0.20 V off. The measured values were interpolated or scaled from other doses, and the other elements and quantities are unchecked at this one. No measured shift was compared for Ce.", "limits": "There is no silicon channel, gate metal or fixed charge, and the layer was put at the interface by hand. The potentials have no explicit long-range electrostatics. PET-MAD's energies favour large dipoles more than r²SCAN's do, so it probably exaggerates differences between layers. The slab's free faces can set its gap. The melt's height is fixed by an assumed volume for each oxide, which the added thickness mostly repeats.", "note": "This is one small glass. Its step scatters from glass to glass by 0.6 to 1.2 V, depending on the layer, so only the mean of many is a prediction. A state's shares are as the DFT code divides it among the atoms, and another division would give other shares.", "zero_of_the_shifts": "The blank only adds HfO₂ to HfO₂, which should shift nothing, yet its vacuum step lies 0.41 ± 0.05 V from that of the stack with no layer, for an unknown cause. So the zero of these shifts is unsure by about that much, and those from the blank were mostly more negative than the measured ones.", "threshold_shift_of_all_cells_V": {"mean": -0.742, "standard_error": 0.063, "cells": 125, "mean_from_the_stack_with_no_layer": -0.341}, "r2SCAN": {"vacuum_step_hafnia_less_silica_eV": -0.913, "slab_gap_eV": 1.112, "highest_filled_state_shares": {"O": 0.95, "Si": 0.0, "Hf": 0.05, "Ce": 0.01}, "lowest_empty_state_shares": {"O": 0.04, "Si": 0.0, "Hf": 0.0, "Ce": 0.96}, "threshold_shift_V": -1.216, "largest_force_left_eV_per_angstrom": 0.117, "dopants": {"Ce": {"effective_coordination_number": 4.93, "oxygen_bond_angstrom": 2.23, "share_of_its_oxygens_on_Si": 0.45, "share_of_its_oxygens_on_Hf": 0.49}}, "Si_O_Si_bridges": 37, "oxygens_on_one_Si": 22, "O_O_bonds": 0}, "structure_from_the_learned_potentials": {"cell_angstrom": [10.5, 10.5, 31.0], "elements": "O Si O O O O O O O O O O O Si Si Si O O Si Si O O O O Si Si O Si Si O Si O Si O O O O Si O Si Si O O O Si O O O O O Si O O O O O O O Si O Si O Si O O Si Si Si Si O O O O Hf O O O Hf O O O Hf O O Hf O O Hf Hf O O Hf O O O O Hf O O O O Hf Hf O Hf O Hf Hf O Hf O O O Hf O O Hf O O Hf O O O Hf Hf O Hf O O O O Hf Hf O O Hf O O O O O Hf O O Ce O O O O O O O Ce O Ce O O O O O O O O O Ce O O O Ce Ce Ce Ce Ce Ce Ce O O O O Ce", "tags": "100110001110111100110010000011100110110001111101011010011110000111001100121121222111221122211111122121222221211212221121221121112212211221112221111111111111111111111111111111111111", "positions_angstrom": [[6.203, 9.856, 15.143], [8.002, 7.991, 6.03], [7.133, 3.147, 7.401], [7.989, 6.441, 9.404], [1.008, 6.819, 10.27], [8.863, 3.274, 5.493], [6.727, 7.056, 5.643], [1.797, 2.548, 8.48], [7.936, 7.391, 14.694], [4.242, 5.192, 12.904], [3.339, 8.013, 9.885], [3.029, 1.208, 6.566], [1.247, 9.297, 11.631], [7.425, 0.262, 15.676], [0.743, 2.865, 12.032], [3.67, 1.92, 15.204], [7.755, 9.486, 5.368], [6.931, 1.698, 5.144], [5.641, 5.117, 12.06], [4.323, 4.79, 16.161], [6.109, 5.636, 7.776], [7.339, 0.576, 7.504], [0.228, 3.115, 10.487], [2.779, 5.827, 8.382], [5.842, 5.8, 6.189], [6.678, 1.872, 8.271], [9.803, 2.257, 7.949], [6.895, 0.259, 5.946], [4.625, 8.913, 9.454], [2.124, 2.458, 15.245], [2.703, 5.201, 12.377], [10.271, 7.116, 8.161], [10.006, 3.238, 6.63], [5.837, 7.68, 20.076], [8.782, 9.958, 15.238], [5.298, 10.439, 5.948], [5.736, 5.55, 10.484], [7.95, 6.02, 13.719], [10.113, 4.796, 7.076], [2.876, 5.554, 6.782], [8.895, 7.682, 8.819], [6.968, 1.743, 9.839], [2.129, 3.664, 12.389], [5.386, 9.858, 10.557], [8.966, 8.671, 14.292], [10.172, 3.324, 13.159], [8.03, 8.326, 7.615], [3.035, 5.51, 10.834], [1.516, 6.285, 6.197], [2.769, 5.207, 16.068], [1.48, 0.265, 11.067], [4.183, 9.732, 8.114], [7.354, 1.751, 15.003], [0.881, 2.665, 5.981], [4.234, 6.1, 6.058], [9.154, 8.683, 10.044], [3.78, 0.737, 16.287], [8.335, 7.146, 19.299], [2.522, 6.604, 9.778], [3.01, 3.944, 6.588], [10.464, 6.344, 6.737], [6.355, 4.455, 5.374], [4.367, 0.51, 7.151], [1.107, 1.316, 12.249], [0.518, 0.62, 9.761], [6.38, 6.327, 9.216], [2.219, 2.569, 6.9], [7.271, 3.165, 5.788], [0.399, 2.135, 9.182], [5.775, 7.819, 9.105], [9.401, 7.14, 5.731], [5.075, 1.674, 8.054], [7.388, 2.078, 22.21], [9.136, 10.13, 25.428], [9.521, 2.855, 16.295], [7.565, 0.446, 17.286], [5.636, 8.667, 24.035], [9.199, 6.208, 21.679], [2.136, 0.89, 23.848], [2.137, 3.415, 24.036], [7.387, 0.924, 25.804], [3.891, 8.385, 20.054], [7.94, 4.581, 14.488], [0.225, 10.012, 21.662], [7.385, 7.548, 24.324], [3.885, 6.175, 25.796], [7.186, 10.314, 21.071], [3.042, 0.478, 18.145], [2.137, 10.132, 25.429], [3.887, 8.983, 25.856], [9.134, 0.884, 23.845], [5.475, 0.971, 21.704], [3.32, 6.382, 19.818], [0.224, 4.923, 22.156], [4.884, 10.141, 19.073], [7.51, 7.453, 22.212], [9.885, 5.783, 18.397], [3.887, 0.924, 25.799], [2.137, 8.665, 24.037], [6.126, 7.934, 17.382], [5.637, 6.141, 23.843], [0.378, 3.543, 20.79], [3.886, 2.3, 24.329], [9.136, 3.41, 24.04], [5.636, 4.884, 25.425], [7.383, 3.734, 25.854], [3.885, 7.551, 24.326], [7.42, 3.444, 20.6], [7.385, 8.982, 25.851], [6.61, 6.358, 18.496], [0.26, 7.404, 22.302], [0.388, 3.731, 25.854], [9.08, 4.755, 20.159], [5.637, 10.133, 25.428], [9.138, 8.662, 24.036], [0.384, 6.172, 25.804], [9.128, 0.656, 21.628], [3.988, 7.048, 22.171], [9.14, 6.134, 23.844], [2.242, 0.166, 21.87], [2.131, 6.139, 23.846], [3.887, 3.734, 25.854], [2.3, 4.28, 20.956], [1.946, 6.331, 21.549], [0.386, 7.545, 24.33], [2.128, 8.512, 21.045], [5.94, 6.341, 21.746], [9.236, 10.249, 19.479], [0.387, 8.981, 25.856], [7.386, 6.175, 25.796], [2.656, 8.901, 18.462], [2.136, 4.883, 25.428], [7.385, 2.297, 24.33], [0.413, 2.03, 22.174], [3.733, 1.849, 22.238], [0.387, 2.296, 24.328], [5.636, 3.417, 24.034], [0.944, 0.428, 17.716], [8.945, 1.252, 11.73], [0.342, 3.75, 18.678], [5.639, 0.891, 23.847], [9.136, 4.882, 25.428], [0.384, 0.922, 25.8], [6.565, 0.807, 12.477], [5.42, 7.921, 15.276], [7.624, 2.994, 18.416], [5.376, 5.781, 15.414], [5.611, 2.476, 20.35], [4.16, 9.872, 21.609], [9.17, 6.087, 12.685], [4.618, 3.239, 15.658], [3.32, 8.094, 15.404], [0.697, 3.925, 15.219], [8.033, 5.432, 17.402], [9.814, 1.685, 18.09], [0.442, 6.531, 20.012], [8.681, 8.982, 12.726], [6.02, 5.084, 20.052], [10.491, 8.13, 14.415], [9.195, 2.213, 20.337], [3.328, 2.492, 18.402], [3.017, 0.623, 10.683], [5.076, 4.859, 17.651], [2.077, 0.667, 20.01], [7.301, 3.562, 16.501], [6.11, 3.559, 12.13], [0.11, 5.548, 16.376], [1.687, 6.13, 13.21], [0.083, 7.578, 11.982], [7.962, 2.576, 12.949], [3.922, 3.998, 19.554], [4.716, 1.421, 11.664], [1.506, 7.338, 15.953], [7.769, 10.264, 10.926], [0.581, 8.958, 19.487], [6.552, 6.192, 12.888], [4.074, 1.506, 13.686], [7.432, 4.894, 22.051], [0.183, 7.666, 17.688], [7.017, 9.569, 19.048]]}, "structure_after_r2SCAN": {"cell_angstrom": [10.5, 10.5, 31.0], "elements": "O Si O O O O O O O O O O O Si Si Si O O Si Si O O O O Si Si O Si Si O Si O Si O O O O Si O Si Si O O O Si O O O O O Si O O O O O O O Si O Si O Si O O Si Si Si Si O O O O Hf O O O Hf O O O Hf O O Hf O O Hf Hf O O Hf O O O O Hf O O O O Hf Hf O Hf O Hf Hf O Hf O O O Hf O O Hf O O Hf O O O Hf Hf O Hf O O O O Hf Hf O O Hf O O O O O Hf O O Ce O O O O O O O Ce O Ce O O O O O O O O O Ce O O O Ce Ce Ce Ce Ce Ce Ce O O O O Ce", "tags": "100110001110111100110010000011100110110001111101011010011110000111001100121121222111221122211111122121222221211212221121221121112212211221112221111111111111111111111111111111111111", "positions_angstrom": [[5.972, 10.042, 15.052], [8.002, 7.991, 6.03], [7.133, 3.147, 7.401], [7.991, 6.448, 9.417], [1.001, 6.855, 10.276], [8.863, 3.274, 5.493], [6.727, 7.056, 5.643], [1.797, 2.548, 8.48], [7.806, 7.541, 14.61], [4.246, 5.101, 12.841], [3.317, 8.063, 9.854], [3.029, 1.208, 6.566], [1.331, 9.33, 11.664], [7.22, 0.415, 15.566], [0.733, 2.884, 11.976], [3.468, 2.159, 15.019], [7.755, 9.486, 5.368], [6.931, 1.698, 5.144], [5.639, 5.136, 11.99], [4.112, 5.002, 16.03], [6.109, 5.636, 7.776], [7.339, 0.576, 7.504], [0.17, 3.112, 10.448], [2.779, 5.827, 8.382], [5.842, 5.8, 6.189], [6.678, 1.872, 8.271], [9.803, 2.257, 7.949], [6.895, 0.259, 5.946], [4.628, 8.928, 9.451], [1.969, 2.821, 14.95], [2.708, 5.159, 12.296], [10.271, 7.116, 8.161], [10.006, 3.238, 6.63], [5.416, 7.915, 19.897], [8.578, 10.127, 15.1], [5.298, 10.439, 5.948], [5.704, 5.502, 10.406], [7.857, 6.173, 13.641], [10.113, 4.796, 7.076], [2.876, 5.554, 6.782], [8.895, 7.682, 8.819], [6.956, 1.745, 9.84], [2.166, 3.63, 12.151], [5.359, 9.885, 10.561], [8.903, 8.785, 14.267], [10.167, 3.429, 13.072], [8.03, 8.326, 7.615], [3.086, 5.621, 10.813], [1.516, 6.285, 6.197], [2.572, 5.438, 16.034], [1.484, 0.298, 11.073], [4.183, 9.732, 8.114], [7.171, 1.916, 14.928], [0.881, 2.665, 5.981], [4.234, 6.1, 6.058], [9.142, 8.71, 10.027], [3.428, 0.977, 16.112], [7.972, 7.337, 19.348], [2.505, 6.657, 9.746], [3.01, 3.944, 6.588], [10.464, 6.344, 6.737], [6.355, 4.455, 5.374], [4.367, 0.51, 7.151], [1.052, 1.333, 12.247], [0.528, 0.614, 9.754], [6.385, 6.336, 9.2], [2.219, 2.569, 6.9], [7.271, 3.165, 5.788], [0.395, 2.128, 9.165], [5.794, 7.838, 9.141], [9.401, 7.14, 5.731], [5.075, 1.674, 8.054], [6.95, 2.324, 22.037], [8.669, 10.39, 25.261], [9.316, 3.163, 16.145], [7.344, 0.59, 17.171], [5.169, 8.926, 23.868], [8.708, 6.444, 21.531], [1.669, 1.149, 23.681], [1.67, 3.674, 23.869], [6.919, 1.183, 25.637], [3.469, 8.607, 19.83], [7.801, 4.728, 14.39], [-0.173, 10.276, 21.557], [6.918, 7.807, 24.157], [3.417, 6.434, 25.628], [6.734, 10.574, 20.906], [2.636, 0.726, 17.954], [1.669, 10.391, 25.262], [3.42, 9.242, 25.688], [8.667, 1.143, 23.678], [5.047, 1.235, 21.562], [2.971, 6.592, 19.573], [-0.209, 5.185, 22.009], [4.413, 10.296, 18.812], [7.03, 7.696, 22.053], [9.536, 5.969, 18.286], [3.419, 1.184, 25.632], [1.669, 8.924, 23.87], [5.901, 8.136, 17.252], [5.17, 6.4, 23.676], [-0.045, 3.793, 20.676], [3.419, 2.559, 24.162], [8.669, 3.669, 23.872], [5.169, 5.143, 25.258], [6.916, 3.993, 25.687], [3.417, 7.81, 24.159], [6.995, 3.671, 20.433], [6.918, 9.241, 25.684], [6.292, 6.564, 18.412], [-0.224, 7.665, 22.072], [-0.08, 3.99, 25.687], [8.675, 4.966, 20.015], [5.17, 10.392, 25.261], [8.67, 8.92, 23.869], [-0.084, 6.432, 25.637], [8.714, 0.924, 21.494], [3.533, 7.253, 21.98], [8.672, 6.393, 23.676], [1.871, 0.386, 21.719], [1.663, 6.398, 23.678], [3.42, 3.993, 25.687], [1.89, 4.525, 20.793], [1.512, 6.544, 21.419], [-0.082, 7.804, 24.162], [1.742, 8.718, 20.889], [5.481, 6.575, 21.594], [8.825, 10.46, 19.398], [-0.08, 9.24, 25.689], [6.918, 6.434, 25.629], [2.162, 9.025, 18.193], [1.668, 5.142, 25.26], [6.918, 2.556, 24.163], [-0.065, 2.284, 22.021], [3.269, 2.06, 22.042], [-0.081, 2.555, 24.161], [5.169, 3.676, 23.867], [0.596, 0.717, 17.435], [8.954, 1.26, 11.727], [-0.025, 3.956, 18.571], [5.172, 1.15, 23.68], [8.669, 5.141, 25.261], [-0.083, 1.181, 25.633], [6.57, 0.862, 12.434], [5.205, 8.099, 15.155], [7.254, 3.227, 18.237], [5.188, 5.943, 15.243], [5.183, 2.711, 20.172], [3.78, 10.104, 21.391], [9.183, 6.176, 12.755], [4.434, 3.442, 15.556], [3.149, 8.281, 15.413], [0.53, 4.293, 15.113], [7.721, 5.704, 17.278], [9.496, 1.935, 17.937], [0.168, 6.7, 19.804], [8.726, 9.034, 12.673], [5.591, 5.309, 19.915], [10.42, 8.274, 14.516], [8.776, 2.44, 20.165], [2.892, 2.704, 18.238], [3.009, 0.702, 10.685], [4.855, 5.083, 17.51], [1.645, 0.791, 19.824], [7.002, 3.825, 16.319], [6.202, 3.615, 12.091], [-0.001, 5.829, 16.432], [1.644, 6.015, 13.145], [0.161, 7.614, 12.039], [7.996, 2.602, 12.923], [3.502, 4.286, 19.354], [4.744, 1.506, 11.563], [1.34, 7.752, 16.304], [7.767, 10.251, 10.916], [0.067, 9.123, 19.518], [6.511, 6.312, 12.726], [4.013, 1.706, 13.557], [6.988, 5.122, 21.896], [-0.354, 7.983, 17.622], [6.63, 9.793, 18.923]]}, "run_times": ["melt and quench of 2 cells with the learned potential PET-MAD, 64 runs (180 atoms): 2,544 to 5,465 s each on 4 vCPUs (AMD EPYC, Intel Xeon).", "r²SCAN relaxation, 127 runs (180 atoms): 558 to 12,392 s each on 16 vCPUs (AMD EPYC, Intel Xeon).", "HSE06 single point, 4 runs (180 atoms): 775 to 987 s each on 16 vCPUs (AMD EPYC, Intel Xeon)."]}